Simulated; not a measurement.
{"formula": "Na3Cr3VSe8", "space_group": "R-3m", "property": "Bader charges", "method": {"name": "r²SCAN, with Bader's analysis of the density", "program": "our DFT code", "known_error": "In our tests on over 100 crystals, our DFT code's and VASP's mean charges of an element differed by 0.01 e in the median, and by about 0.3 e at most, in perchlorates, where our DFT code's match a calculation with all the electrons."}, "notes": ["Sites are numbered by element in the order of the structure's list, and are given only where an element's atoms differ by 0.05 e or more.", "A Bader charge is not an oxidation state: in a salt it's usually smaller, and in an alloy it also counts how the atoms share the space.", "Our own script averages the atoms' charges, and gives any maximum of the density on a bond between two like atoms of a non-metal or metalloid to those atoms.", "Electrons between the atoms, as in an electride, count as an atom's unless the density has a maximum there.", "The remaining notes are on the crystal's structure and ground state.", "Without a U, r²SCAN can turn an insulating sulfide or selenide with moments into a metal, as r²SCAN did GaV₄S₈ in our tests, though most such metals had no gap in HSE06 either.", "r²SCAN can give a metal moments that are too large, or that the real one lacks, and can choose the wrong order."], "caution": "The crystal's structure or ground state is in some doubt; see the notes after the results.", "values": {"mean_charges_e": {"Na": 0.86, "Cr": 1.28, "V": 1.48, "Se": -0.98}, "charges_of_unlike_sites_e": {"Se1": -1.04, "Se2": -0.97}, "mean_basin_volumes_Å3": {"Na": 9.6, "Cr": 10.7, "V": 10.2, "Se": 31.8}}, "structure": {"cell": {"a": 7.374, "c": 20.8}, "sites": [["Na", "9d", 0.5, 0, 0.5], ["Cr", "9e", 0.5, 0, 0], ["V", "3a", 0, 0, 0], ["Se", "6c", 0, 0, 0.2659], ["Se", "18h", 0.1668, 0.8332, 0.5992]], "relaxed_in": "r²SCAN", "starting_structure": "a calculated one from the Alexandria database"}, "ground_state": {"method": "r²SCAN", "program": "our DFT code", "energy_above_hull_meV_per_atom": 25, "magnetic_order": "ferromagnetic", "kind_of_order_is_decided_in_this_method": false}, "notes_on_the_results": {"notes": ["The remaining notes are on the crystal's structure and ground state.", "The magnetic order is undecided, since the lowest states are too close to rank with confidence.", "The V ions lie on a symmetry axis and, by a rough count from the net moment, may have their d level partly filled, and no run started from a Jahn–Teller distortion that alternates from ion to ion. So r²SCAN could have missed a gap that needs such a distortion, or an order of the orbitals or charges."]}, "run_times": {"this_property": ["Our DFT code, r²SCAN single point with Bader charges (15 atoms, 400 k-points, spin-polarised): 54 s on 16 vCPUs (Intel Xeon)."]}}